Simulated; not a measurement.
{"formula": "ScAu2", "space_group": "I4/mmm", "property": "relaxed structure and formation energy", "method": {"name": "r²SCAN", "program": "our DFT code", "known_error": "On alloys and other crystals with few anions or none in our tests, it missed measured formation enthalpies by 0.05 eV per atom and volumes by 1.5% on average."}, "notes": ["A learned potential took the relaxation's first steps, and DFT finished it. No distortion of lower symmetry was looked for, except any that an order of spins or orbitals brings, so the crystal may be unstable against one.", "The values with spin–orbit coupling rest on a further run, with no atom moved. All the others leave it out. In our tests on six compounds, our DFT code and VASP differed by 0.01 eV per atom on average in the coupling's effect on the formation energy.", "The hull is built from a list of measured and predicted phases of these elements, in the same method. Most of those were relaxed by a learned potential and then loosely by DFT, which in a few left the potential's cell as it was.", "In our tests the cohesive energies of 22 transition metals missed by 0.4 eV per atom on average, and a compound carries its elements' errors in proportion.", "The states at the Fermi level are averaged over about 0.1 eV.", "The formation energy is relative to hcp Sc (ferromagnetic in r²SCAN, unlike the real metal; the moments lower it by about 40 meV per atom) and fcc Au.", "Our list of phases has no other structure of this formula, so none was compared."], "values": {"formation_energy_eV_per_atom": -0.874, "energy_above_hull_meV_per_atom": 0, "cohesive_energy_eV_per_atom": 4.5, "band_gap_eV": 0.0, "states_at_fermi_level_per_eV_per_atom": 0.34, "unenhanced_sommerfeld_coefficient_mJ_per_K2_per_mol_of_atoms": 0.8, "density_g_per_cm3": 13.27, "volume_Å3_per_atom": 18.31, "magnetic_order": "none", "formation_energy_with_spin_orbit_eV_per_atom": -0.895, "band_gap_with_spin_orbit_eV": 0.0, "states_at_fermi_level_with_spin_orbit_per_eV_per_atom": 0.34, "dimensions_of_bonding": 3, "is_polar": false, "nearest_neighbours_Å": {"Au–Au": 2.86, "Sc–Au": 2.88}, "neighbours": {"Sc": "10 Au (8 at 2.88 and 2 at 2.95 Å) and 4 Sc at 3.54 Å", "Au": "5 Au (1 at 2.86 and 4 at 2.93 Å) and 5 Sc (4 at 2.88 and 1 at 2.95 Å)"}, "lowest_mixture_of_other_formulas": [{"formula": "Sc2Au3", "space_group": "I4/mmm", "share_of_atoms": 0.556, "formation_energy_eV_per_atom": -0.858, "structure_is_from": "Alexandria"}, {"formula": "ScAu3", "space_group": "Pmmn", "share_of_atoms": 0.444, "formation_energy_eV_per_atom": -0.682, "structure_is_by_analogy": true}], "energy_above_that_mixture_meV_per_atom": -94}, "measured": ["The measured melting point is 1865 K (Gerbes, thesis, 2002).", "Measured: formation enthalpy -250.2 kJ/mol, or -0.8644 eV/atom (high-temperature direct synthesis calorimetry).", "Measured: formation enthalpy -0.8644 eV/atom (high-temperature direct synthesis calorimetry).", "Measured: formation enthalpy -250.2 kJ/mol (high-temperature direct synthesis calorimetry)."], "structure": {"cell": {"a": 3.542, "c": 8.757}, "sites": [["Sc", "2a", 0, 0, 0], ["Au", "4e", 0, 0, 0.3368]], "relaxed_in": "r²SCAN", "before_relaxation": {"source": "a calculated one from the Materials Project", "space_group": "I4/mmm", "cell": {"a": 3.544, "c": 8.777}, "sites": [["Sc", "2a", 0, 0, 0], ["Au", "4e", 0, 0, 0.3369]]}}, "notes_on_the_results": {"notes": ["The relaxed crystal is itself among the listed phases, one from the Materials Project, and the Materials Project or the COD lists a sample in its space group.", "No lower state came from starting with parallel spins."]}, "run_times": {"relaxation_and_ground_state": ["Our DFT code, r²SCAN single point, 4 runs (3 atoms): from 1 s (576 k-points, light settings) to 5 s (576 k-points, spin-polarised, light settings) on 4 vCPUs (AMD EPYC), summing to 12 s.", "Our DFT code, r²SCAN relaxation (3 atoms, 864 k-points, 5 steps): 9 s on 4 vCPUs (AMD EPYC).", "Our DFT code, r²SCAN relaxation (3 atoms, 4,000 k-points, 4 steps): 25 s on 16 vCPUs (AMD EPYC).", "Our DFT code, r²SCAN single point with band energies (3 atoms, 864 k-points, bands at 348 k-points): 5 s on 4 vCPUs (AMD EPYC).", "Our DFT code, r²SCAN single point with density of states (3 atoms, 3,087 k-points): 6 s on 4 vCPUs (AMD EPYC).", "Our DFT code, r²SCAN+SOC single point with density of states (3 atoms, 3,087 k-points): 39 s on 16 vCPUs (Intel Xeon).", "Together these used 19 vCPU-minutes."]}}